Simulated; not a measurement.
{"formula": "Li2ZnRhF8", "space_group": "Cmmm", "property": "relaxed structure and formation energy", "method": {"name": "r²SCAN", "program": "dft", "known_error": "On oxides and halides in our tests, it missed measured formation enthalpies by 0.07 eV per atom and volumes by 1% on average. Its competing phases and elements may have used any of our builds. Put on one zero, their energies agreed within 0.13 meV per atom in nine of ten, but about one magnetic run in fifty ended in another state."}, "notes": ["A learned potential took the relaxation's first steps, and DFT finished it. No distortion of lower symmetry was looked for, except any that an order of spins or orbitals brings, so the crystal may be unstable against one.", "The hull is built from a list of measured and predicted phases of these elements, in the same method. Most of those were relaxed by a learned potential and then loosely by DFT, which in a few left the potential's cell as it was.", "In our tests the cohesive energies of 22 transition metals missed by 0.4 eV per atom on average, and a compound carries its elements' errors in proportion.", "A label such as F1 counts that element's sites, in the structure's order.", "The formation energy is relative to bcc Li, hcp Zn, fcc Rh and F₂ molecules.", "Our list of phases has no other structure of this formula, so none was compared.", "The calculation leaves out spin–orbit coupling, which is strong on Rh, and can change or remove the moments, and with them the order and any gap.", "r²SCAN can choose the wrong magnetic order, or give one to a crystal that really has none."], "caution": "Some of these results are doubtful; see the notes after them.", "values": {"formation_energy_eV_per_atom": -2.43, "energy_above_hull_meV_per_atom": 37, "cohesive_energy_eV_per_atom": 3.85, "band_gap_eV": 0.37, "gap_is_direct": false, "least_direct_gap_eV": 0.39, "density_g_per_cm3": 4.17, "volume_Å3_per_atom": 11.09, "magnetic_order": "ferromagnetic", "kind_of_order_is_decided_in_this_method": false, "net_moment_μB_per_formula_unit": 1.0, "dimensions_of_bonding": 3, "is_polar": false, "nearest_neighbours_Å": {"Rh–F": 1.89, "Zn–F": 1.89, "Li–F": 1.92}, "neighbours": {"Li": "6 F (2 at 1.92, 2 at 2.05 and 2 at 2.15 Å) [LiF₆ octahedron, uneven bonds, angles 74 to 101°]", "Zn": "6 F (2 at 1.89 and 4 at 2.14 Å, the nearest two 180° apart) [ZnF₆ octahedron, uneven bonds, angles 75 to 105°]", "Rh": "6 F (2 at 1.89 and 4 at 1.94 Å) [RhF₆ octahedron, angles 84 to 96°]", "F1": "1 Zn at 1.89 Å and 2 Li at 1.92 Å", "F2": "1 Rh at 1.89 Å and 2 Li at 2.15 Å", "F3": "1 Rh at 1.94 Å, 1 Li at 2.05 Å and 1 Zn at 2.14 Å"}, "shortest_distances_of_other_pairs_Å": {"Li–Li": 2.84, "Zn–Rh": 3.14, "Li–Zn": 3.49, "Li–Rh": 3.62}, "lowest_mixture_of_other_formulas": [{"formula": "Li2RhF6", "space_group": "P4_2/mnm", "share_of_atoms": 0.75, "formation_energy_eV_per_atom": -2.425, "structure_is_from": "the Materials Project"}, {"formula": "ZnF2", "space_group": "P4_2/mnm", "share_of_atoms": 0.25, "formation_energy_eV_per_atom": -2.591, "structure_is_from": "the Materials Project"}], "energy_above_that_mixture_meV_per_atom": 37}, "structure": {"cell": {"a": 6.366, "b": 6.657, "c": 6.281}, "sites": [["Li", "4k", 0, 0, 0.2263], ["Zn", "2b", 0.5, 0, 0], ["Rh", "2c", 0.5, 0, 0.5], ["F", "4g", 0.2032, 0, 0], ["F", "4h", 0.2034, 0, 0.5], ["F", "8n", 0, 0.3052, 0.2712]], "relaxed_in": "r²SCAN", "before_relaxation": {"source": "a calculated one from the Alexandria database", "space_group": "Cmmm", "cell": {"a": 6.471, "b": 6.859, "c": 6.405}, "sites": [["Li", "4k", 0, 0, 0.2296], ["Zn", "2b", 0.5, 0, 0], ["Rh", "2c", 0.5, 0, 0.5], ["F", "4g", 0.2035, 0, 0], ["F", "4h", 0.2023, 0, 0.5], ["F", "8n", 0, 0.3076, 0.2719]]}}, "notes_on_the_results": {"notes": ["Another state ties with parallel spins, which are shown by convention.", "The lowest orders that were compared lie within 1 meV per magnetic atom of each other, so in this method the crystal would order only below about 10 K, if at all, unless other pairs of spins couple more strongly.", "Through its 6 F, Li shares edges with 2 Li, and corners with 4 Zn and 4 Rh. Through its 6 F, Zn shares edges with 2 Rh, and corners with 8 Li. Through its 6 F, Rh shares edges with 2 Zn, and corners with 8 Li.", "The magnetic order is undecided, since the lowest states are too close to rank with confidence.", "The gap depends on the order: in r²SCAN and on the same k-points, another state, with opposed spins and no net moment, has a gap that is 0.09 eV wider.", "The band gap is indirect, from Γ to a point near k = (0.27, 0, 0.5). Both edges of the gap belong to the minority spin. The least direct gap within one spin lies at the zone-boundary point k = (0, 0, 0.5). Here k is in the reciprocal axes of the conventional cell.", "Without a U, the gap in r²SCAN of a compound with moments on an open d shell can be several times too narrow."]}, "run_times": {"relaxation_and_ground_state": ["The learned potential PET-MAD, first guess at the structure, which DFT may not use (12 atoms): 10 s on 4 vCPUs (Intel Xeon).", "r²SCAN single point, 8 runs (12 atoms): from 13 s (150 k-points, light settings) to 31 s (256 k-points, spin-polarised, light settings) on 4 vCPUs (Intel Xeon), summing to 2.6 min.", "r²SCAN single point, 6 runs (24 atoms, spin-polarised): from 9 s (75 k-points, light settings) to 22 s (150 k-points) on 16 vCPUs (Intel Xeon), summing to 79 s.", "r²SCAN relaxation (12 atoms, 150 k-points, spin-polarised, 7 steps): 11 s on 16 vCPUs (Intel Xeon).", "r²SCAN single point with band energies, 2 runs (12 atoms, 300 k-points, spin-polarised): 9 s (bands at 24 k-points) and 15 s (bands at 175 k-points) on 16 vCPUs (Intel Xeon).", "Together these used 41 vCPU-minutes."]}}